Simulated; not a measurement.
{"material": "amorphous B₄₈Al₂₉P₁₄Si₉ oxide", "family": "silicate glasses and oxynitrides", "design": {"base": "B", "second": "Si", "second_percent": 9, "third": "Al", "third_percent": 29, "fourth": "P", "fourth_percent": 14, "nitrogen": 0}, "nominal_atomic_percent": {"Al": 10.8, "B": 17.88, "O": 62.76, "P": 5.21, "Si": 3.35}, "method": "The learned potential PET-MAD-S 1.6 cooled 6 melts of about 100 atoms (starting temperature 3400 to 4000 K) at 94 to 110 K/ps, with its pressure corrected to DFT's, to 45% of their starting temperature, and then to 300 K in a few ps. r²SCAN+rVV10 then relaxed each glass's atoms and volume at 0 K. Springs kept the hot anions from pairing. So fast a quench leaves more disorder than a real glass has, and the composition may really crystallise or unmix. VASP then calculated the cells in r²SCAN+rVV10 at one k-point, without spin. A learned potential proposes how the ions follow a strain or a field, and directions in which it slides are pinned. That can leave one cell's modulus a fifth too high. The moduli are Voigt's averages, an upper bound. Neighbours are counted within 1.32 times the cation's usual distance to its three nearest anions, and their means are over the cations. The mean bond length averages each kind of bond's median. The formation energy is from the elements' crystals and molecules, with no correction. The electrons' responses are plain r²SCAN's. The spectrum is of independent electrons on a finer mesh, with the empty bands raised by HSE06's shift. Tauc's line is fitted where α is 30,000 to 200,000 per cm, and no gap is given where it ends well below the cells' lowest transitions. The index is at 633 nm, from ε∞ in a finite field, with that spectrum's dispersion.", "check_against_measurements": {"summary": "Against measurements on dense films and bulk glasses of oxides and oxynitrides, this method's mean error, and its root-mean-square error in a change, were: density 1% low and 5% (45 cases); Young's modulus 18% low and 21% (29 cases); index 1% high and 3% (34 cases); dielectric constant κ 3% low and 37% (76 cases); Tauc gap 13% low and 23% (31 cases, and 1 with no value). Over amorphous materials of all sorts, they were 1% high and 2% for 50 bond lengths, and 1% high and 13% for 53 coordination numbers. No formation energy or thermal conductivity was compared.", "properties": {"density": {"bar": "met", "least_change_taken_as_resolved": "12%"}, "Young's modulus": {"bar": "missed, with an error in a change of 21% (23% among films), against a bar of 11% and 64% for predicting no change", "least_change_taken_as_resolved": "26%"}, "refractive index": {"bar": "missed, with an error in a change of 4.1% among films, against a bar of 3.5% and 19% for predicting no change", "least_change_taken_as_resolved": "7%"}, "dielectric constant κ": {"bar": "missed, with an error in a change of 37% (45% among films), against a bar of 15% and 90% for predicting no change", "least_change_taken_as_resolved": "57%"}, "Tauc gap": {"bar": "missed, with an error in a change of 23%, against a bar of 9% and 39% for predicting no change", "least_change_taken_as_resolved": "26%"}, "mean bond length": {"bar": "missed, with an error in a change of 2.7% among films, against a bar of 2% and 22% for predicting no change", "least_change_taken_as_resolved": "4%"}, "mean coordination number": {"bar": "missed, with an error in a change of 13% (15% among films), against a bar of 10% and 69% for predicting no change", "least_change_taken_as_resolved": "17%"}}}, "density_g_per_cm3": {"mean": 2.213, "standard_error": 0.031, "cells": 6}, "youngs_modulus_gpa": {"mean": 50.576, "standard_error": 3.191, "cells": 6}, "refractive_index": {"mean": 1.492, "standard_error": 0.008, "cells": 4}, "static_dielectric_constant": {"mean": 4.267, "standard_error": 0.108, "cells": 4}, "tauc_gap_ev": {"mean": 7.391, "standard_error": 0.052, "cells": 4}, "mean_coordination": {"mean": 3.598, "standard_error": 0.024, "cells": 6}, "mean_bond_length_angstrom": {"mean": 1.553, "standard_error": 0.004, "cells": 6}, "formation_energy_ev_per_atom": {"mean": -2.72, "standard_error": 0.006, "cells": 6}, "neighbours": {"Al": {"O": {"number": 4.231, "median_distance_angstrom": 1.763}}, "B": {"O": {"number": 3.028, "median_distance_angstrom": 1.369}}, "O": {"Al": {"number": 0.729, "median_distance_angstrom": 1.763}, "B": {"number": 0.867, "median_distance_angstrom": 1.369}, "P": {"number": 0.329, "median_distance_angstrom": 1.524}, "Si": {"number": 0.212, "median_distance_angstrom": 1.626}}, "P": {"O": {"number": 4.0, "median_distance_angstrom": 1.524}}, "Si": {"O": {"number": 4.0, "median_distance_angstrom": 1.626}}}, "spectrum": {"note": "Near and below the gap it includes the defect states that so fast a quench leaves.", "photon_energy_ev": [6.4, 6.9, 7.4, 7.9, 8.4, 8.9, 9.4, 9.9, 10.4], "epsilon_2": [0.0, 0.008, 0.031, 0.095, 0.256, 0.539, 0.923, 1.38, 1.715]}, "notes_on_the_results": {"remarks": ["HSE06's highest filled and lowest empty levels at Γ, which may be a defect's, lie 6.86, 6.49, 6.62, 6.33 eV apart in the cells. It puts the six levels on each side of the gap 1.14 eV further apart, on average, than r²SCAN does.", "Tauc's line is fitted to the cells' mean r²SCAN spectrum of independent electrons, raised by that much, where α is 30,000 to 200,000 cm⁻¹. α first reaches 10,000 cm⁻¹ at 7.55 eV and 100,000 cm⁻¹ at 8.75 eV.", "The cells' own indices are 1.504, 1.486, 1.505, 1.473, and those cells' mean density is 2.193 g/cm³."]}, "run_times": ["melt and quench on the learned potential PET-MAD-S 1.6 (with VASP's single points, to correct its pressure), 6 runs (99 to 102 atoms): 4,581 to 6,626 s each on 4 vCPUs (AMD EPYC).", "r²SCAN+rVV10 relaxation in VASP, 6 runs (99 to 102 atoms): 341 to 1,201 s each on 16 vCPUs (AMD EPYC).", "r²SCAN response to a field in VASP, 4 runs (99 to 102 atoms): 1,216 to 1,888 s each on 16 vCPUs (AMD EPYC).", "r²SCAN+rVV10 force constants in VASP, 4 runs (99 to 102 atoms): 540 to 930 s each on 16 vCPUs (AMD EPYC).", "r²SCAN+rVV10 elastic constants in VASP, 6 runs (99 to 102 atoms): 780 to 1,186 s each on 16 vCPUs (AMD EPYC).", "HSE06 levels in VASP, 4 runs (99 to 102 atoms): 108 to 184 s each on 16 vCPUs (AMD EPYC).", "r²SCAN optical spectrum in VASP, 4 runs (99 to 102 atoms): 421 to 562 s each on 16 vCPUs (AMD EPYC, Intel Xeon).", "r²SCAN response to a field in VASP (again, by damped steps, as the Born charges had missed their sum rule) (99 atoms): 1,932 s on 16 vCPUs (AMD EPYC)."]}